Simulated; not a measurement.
{"formula": "Nd2NiGa12", "space_group": "P4/nbm", "property": "relaxed structure and formation energy", "method": {"name": "r²SCAN", "program": "our DFT code", "known_error": "On compounds of trivalent lanthanides with 4f in the core in our tests, it missed measured volumes by 1.5% and five formation enthalpies by 0.1 eV per atom on average. Its competing phases and elements may have used any of our builds. Put on one zero, their energies agreed within 0.13 meV per atom in nine of ten, but about one magnetic run in fifty ended in another state."}, "notes": ["A learned potential took the relaxation's first steps, and DFT finished it. No distortion of lower symmetry was looked for, except any that an order of spins or orbitals brings, so the crystal may be unstable against one.", "The hull is built from a list of measured and predicted phases of these elements, in the same method. Most of those were relaxed by a learned potential and then loosely by DFT, which in a few left the potential's cell as it was.", "The states at the Fermi level are averaged over about 0.1 eV.", "A label such as Ga1 counts that element's sites, in the structure's order.", "The formation energy is relative to double hcp Nd, ferromagnetic fcc Ni and α-Ga.", "Our list of phases has no other structure of this formula, so none was compared.", "Nd is calculated as trivalent, with its 4f electrons held in the core, so their moment and levels are left out. Its PAW file is pslibrary's, regenerated with an added f projector that was set by agreement with VASP.", "Holding 4f in the core leaves false steps in formation energy from one lanthanide to the next. The energy above the hull mostly cancels these steps. A frozen 4f shell overstates the lanthanides' contraction."], "structure": {"origin_choice": 2, "cell": {"a": 6.014, "c": 15.299}, "sites": [["Nd", "4h", 0.75, 0.25, 0.243], ["Ni", "2c", 0.75, 0.25, 0], ["Ga", "4g", 0.25, 0.25, 0.1824], ["Ga", "4g", 0.25, 0.25, 0.3421], ["Ga", "8m", 0.0003, 0.9997, 0.0834], ["Ga", "8m", 0.0769, 0.9231, 0.5705]], "relaxed_in": "r²SCAN", "before_relaxation": {"source": "a calculated one from the Materials Project", "space_group": "P4/nbm", "origin_choice": 2, "cell": {"a": 6.006, "c": 15.314}, "sites": [["Nd", "4h", 0.75, 0.25, 0.244], ["Ni", "2c", 0.75, 0.25, 0], ["Ga", "4g", 0.25, 0.25, 0.1821], ["Ga", "4g", 0.25, 0.25, 0.3414], ["Ga", "8m", 0.0006, 0.9994, 0.0835], ["Ga", "8m", 0.0773, 0.9227, 0.571]]}}, "values": {"formation_energy_eV_per_atom": -0.445, "energy_above_hull_meV_per_atom": 0, "band_gap_eV": 0.0, "states_at_fermi_level_per_eV_per_atom": 0.23, "unenhanced_sommerfeld_coefficient_mJ_per_K2_per_mol_of_atoms": 0.55, "density_g_per_cm3": 7.11, "volume_Å3_per_atom": 18.44, "magnetic_order_without_4f_moments": "none", "dimensions_of_bonding": 3, "is_polar": false, "nearest_neighbours_Å": {"Ga–Ga": 2.44, "Ni–Ga": 2.48, "Nd–Ga": 3.15}, "neighbours": {"Nd": "14 Ga at 3.15 to 3.37 Å", "Ni": "8 Ga at 2.48 Å [cube]", "Ga1": "5 Ga (1 at 2.44 and 4 at 2.61 Å) and 4 Nd at 3.15 Å", "Ga2": "5 Ga (1 at 2.44 and 4 at 2.60 Å) and 4 Nd at 3.37 Å", "Ga3": "2 Ni at 2.48 Å, 7 Ga (1 at 2.55, 2 at 2.61 and 4 at 3.01 Å) and 2 Nd at 3.24 Å", "Ga4": "10 Ga (3 at 2.52 to 2.60 and 7 at 2.94 to 3.15 Å) and 1 Nd at 3.21 Å"}, "shortest_distances_of_other_pairs_Å": {"Nd–Ni": 3.72}, "lowest_mixture_of_other_formulas": [{"formula": "NdNiGa6", "space_group": "P4/mmm", "share_of_atoms": 0.533, "formation_energy_eV_per_atom": -0.478, "structure_is_by_analogy": true}, {"formula": "NdGa6", "space_group": "P4/nbm", "share_of_atoms": 0.467, "formation_energy_eV_per_atom": -0.386, "structure_is_from": "the Materials Project"}], "energy_above_that_mixture_meV_per_atom": -10}, "notes_on_the_results": {"notes": ["The relaxed crystal is itself among the listed phases, one from the Materials Project, and the Materials Project or the COD lists a sample in its space group.", "No lower state came from starting with parallel or opposed spins."]}, "run_times": {"relaxation_and_ground_state": ["The learned potential PET-OMat, first guess at the structure, which DFT may not use (30 atoms): 10 s on 4 vCPUs (Intel Xeon).", "Our DFT code, r²SCAN single point, 2 runs (30 atoms): 28 s (64 k-points, light settings) and 29 s (16 k-points, spin-polarised) on 4 vCPUs (AMD EPYC).", "Our DFT code, r²SCAN single point, 6 runs: from 21 s to 43 s (both of those: 30 atoms, 64 k-points, spin-polarised, light settings) on 16 vCPUs, summing to 3.0 min.", "Our DFT code, r²SCAN relaxation (30 atoms, 72 k-points, 5 steps): 27 s on 16 vCPUs (Intel Xeon).", "Our DFT code, r²SCAN single point with band energies (30 atoms, 100 k-points, bands at 63 k-points): 27 s on 16 vCPUs (AMD EPYC).", "Together these used 66 vCPU-minutes."]}}